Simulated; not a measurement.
{"formula": "CoP2", "space_group": "P2_1/c", "property": "point defect", "of": {"defect": "S on P's site", "site": ["P", "4e", 0.3424, 0.6262, 0.1327]}, "method": {"name": "r²SCAN supercell at one k-point, searched from several starting structures in PBEsol, corrected for its size, and set against HSE06's band edges", "program": "VASP 6.6.1, with our DFT code for the band edges and the permittivity, and pydefect 0.10.1 for the correction"}, "notes": ["Charges from +1 to −1 were calculated, in a supercell of 72 atoms whose images lie 10.2 Å apart. There, at one mean-value k-point, away from Γ, VASP relaxed eleven defect structures with PBEsol, and then, with r²SCAN, the best at each charge that the defect held. A relaxation stops, often at its first step in the second functional, once it is predicted to gain under 4 meV more in the first or 8 meV in the second, and that gain is counted. One that runs out of steps may have up to 50 meV left. The size correction (after Kumagai and Oba) uses a static permittivity of 27 to 34 by axis. Of two sites it is on the one that is lowest at a charge of +1, by 0.02 eV in PBEsol. Its other charges were started only there, and on another site its levels may differ.", "Aligned by the mean electrostatic potential, HSE06's valence-band top lies 0.35 eV below r²SCAN's, and its conduction-band bottom 0.12 eV below r²SCAN's, whose gap is 0.54 eV with the supercell's settings. Unless it is said below, a deep level stays put while those edges move, so its depth changes by that edge's shift.", "Only the nearest neighbours are listed, so longer bonds may be left out. HSE06 may make the gap of a non-magnetic compound of Co far too wide, as it does pyrite's by over 1 eV, so levels may lie nearer one edge or both than is given. The edges' error also passes into the formation energies of charged states, and of those with a shallow or localised carrier."], "caution": "Some of these results are doubtful; see the notes after them.", "values": {"host_band_gap_eV": 0.77, "stable_charges": [1, 0], "transition_levels": [{"charges": "+1/0", "above_valence_band_eV": 0.75, "below_conduction_band_eV": 0.02, "kind": "shallow donor"}], "formation_energy_with_fermi_level_at_valence_band_top_eV": {"+1": -0.2, "0": 0.55}, "formation_energy_with_fermi_level_in_mid_gap_eV": 0.18, "growth_for_these_energies": {"favours_the_defect": "most", "chemical_potentials_from_elements_at_0_K_eV": {"S": -0.76, "P": -0.49}, "in_equilibrium_with": ["solid CoPS (structure by analogy)"]}}, "structure": {"cell": {"a": 5.519, "b": 5.523, "c": 5.586, "beta": 114.34}, "sites": [["Co", "4e", 0.2279, 0.0019, 0.2123], ["P", "4e", 0.1607, 0.1279, 0.8187], ["P", "4e", 0.3424, 0.6262, 0.1327]], "relaxed_in": "r²SCAN", "starting_structure": "a measured one from the Crystallography Open Database"}, "ground_state": {"method": "r²SCAN", "program": "our DFT code", "energy_above_hull_meV_per_atom": 0, "magnetic_order": "none"}, "notes_on_the_results": {"notes": ["The level (+1/0) is shallow: no deeper state of its electron was found by a search that began in PBEsol, and a hydrogen-like model with a calculated band mass of 1 free-electron masses binds it by roughly 0.017 eV.", "At a charge of +1, it has 1 P at 2.23 Å and 3 Co at 2.26 Å, where P had 1 P at 2.22 Å and 3 Co at 2.27 Å.", "This method can miss carriers that trap themselves on low-spin Co in its oxides, so it may miss one on Co here, and a shallow level may in truth be deep. At a charge of −1 the extra electrons spread widely from each of the search's usual starting structures that settled in PBEsol, whose conduction band lies too low. So four distorted starting structures were relaxed again at a k-point where that band lies 0.16 eV higher. None gave a settled structure with those electrons localised in the gap. A DX centre isn't ruled out.", "With the Fermi level less than 0.20 eV above the valence-band top its energy is below zero, so it would form until it had pushed the Fermi level back.", "The remaining notes are on the crystal's structure and ground state.", "Learned potentials relaxed some other structures of this formula and put them higher, and DFT didn't calculate them, so one may still be lower.", "At its size, the gap in r²SCAN is typically 20 to 40% too narrow, by our tests, and can be under half the real one."], "on_the_method": {"known_error": "Twenty donors' levels were 0.15 eV from measured ones on average, but the seven deeper than 0.1 eV were 0.4 off and the worst 1.4; formation energies were 0.5 eV off for Schottky and Frenkel pairs, nearly all in halides, and a like calculation of neutral oxygen vacancies was 0.8 eV off."}}, "run_times": {"this_property": ["Our DFT code, r²SCAN single point (12 atoms, 60 k-points): 7 s on 4 vCPUs (AMD EPYC).", "Our DFT code, HSE06 single point with band energies (12 atoms, 90 k-points, bands at 9 k-points): 2.9 min on 16 vCPUs (AMD EPYC).", "Our DFT code, r²SCAN single point with band energies (12 atoms, 144 k-points, bands at 4 k-points): 14 s on 4 vCPUs (AMD EPYC).", "Our DFT code, r²SCAN DFPT Γ-point phonons, permittivity and Born charges with their ground state (12 atoms, 252 k-points, further k-points of its own for the field's response): 74 s on 16 vCPUs (AMD EPYC).", "pydefect, finite-size charge corrections, 10 runs: 2 to 3 s each on 4 vCPUs, summing to 21 s.", "Its runs, timed or not, include those on the perfect crystal, and any on an element, but not those behind its hull of competing phases."]}}